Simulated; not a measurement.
{"formula": "C17H12BrNO", "space_group": "P-1", "property": "band gap under pressure", "method": {"name": "r²SCAN+rVV10, from cells of slightly less and more volume with the shape and atoms relaxed, at 0 K", "program": "dft", "known_error": "In our tests of r²SCAN on nine mostly stiff crystals without moments, the gap's dE/d ln V was on average 1.0 eV from the measured one and its dE/dP 7 meV per GPa, though a soft crystal's error per GPa can be many times that."}, "notes": ["Its molecules, chains or layers are only weakly bound to one another, so the modulus, and any slope per GPa, is rough.", "The remaining notes are on the crystal's structure and ground state.", "In a crystal of molecules, the gap in r²SCAN+rVV10 was typically 35 to 45% narrower than by G₀W₀ in our tests."], "values": {"gap_slope_with_pressure_meV_per_GPa": -114, "gap_slope_with_log_volume_eV": 1.38, "least_direct_gap_slope_with_log_volume_eV": 1.35, "hydrostatic_bulk_modulus_GPa": 12.1}, "structure": {"cell": {"a": 5.576, "b": 7.186, "c": 16.148, "alpha": 89.86, "beta": 84.26, "gamma": 84.45}, "sites": [["C", "2i", -0.001, 0.201, 0.2256], ["C", "2i", 0.0234, 0.8077, 0.8605], ["C", "2i", 0.0525, 0.2222, 0.3964], ["C", "2i", 0.1142, 0.2442, 0.9923], ["C", "2i", 0.1464, 0.8583, 0.6314], ["C", "2i", 0.1494, 0.2565, 0.0822], ["C", "2i", 0.1728, 0.8683, 0.7148], ["C", "2i", 0.1699, 0.321, 0.8059], ["C", "2i", 0.2014, 0.281, 0.2536], ["C", "2i", 0.223, 0.2904, 0.34], ["C", "2i", 0.2177, 0.3343, 0.72], ["C", "2i", 0.3508, 0.335, 0.1103], ["C", "2i", 0.3515, 0.244, 0.8529], ["C", "2i", 0.3739, 0.3483, 0.1937], ["C", "2i", 0.3743, 0.8087, 0.2724], ["C", "2i", 0.4218, 0.821, 0.1868], ["C", "2i", 0.4442, 0.2696, 0.6819], ["H", "2i", -0.0055, 0.373, 0.8359], ["H", "2i", 0.0705, 0.2299, 0.4625], ["H", "2i", 0.0789, 0.3966, 0.6834], ["H", "2i", 0.1769, 0.868, 0.8822], ["H", "2i", 0.1988, 0.8606, 0.3027], ["H", "2i", 0.2784, 0.914, 0.5865], ["H", "2i", 0.3256, 0.9295, 0.7363], ["H", "2i", 0.2803, 0.8783, 0.1499], ["H", "2i", 0.3764, 0.3524, 0.3608], ["H", "2i", 0.4858, 0.3901, 0.0663], ["H", "2i", 0.4824, 0.2215, 0.9665], ["H", "2i", 0.526, 0.4112, 0.2148], ["O", "2i", 0.087, 0.7602, 0.0324], ["N", "2i", 0.3242, 0.2377, 0.9401], ["Br", "2i", 0.5085, 0.2882, 0.5645]], "relaxed_in": "r²SCAN+rVV10", "starting_structure": "a measured one from the Crystallography Open Database"}, "ground_state": {"method": "r²SCAN+rVV10", "program": "dft", "energy_above_hull_meV_per_atom": 212, "band_gap_eV": 2.85, "magnetic_order": "none"}, "notes_on_the_results": {"notes": ["With 2% less and more volume (steps of 0.02 in ln V), and the shape and atoms relaxed, the pressure changes by +0.26 and −0.22 GPa, which is a bulk modulus of 12.1 GPa. Each 1% of volume changes a by 0.12%, b by 0.64% and c by 0.24%, and the angles too.", "The r²SCAN+rVV10 gap changes by −28 meV when squeezed and by +27 meV when stretched, so dE/d ln V is 1.38 eV and dE/dP is −114.0 meV per GPa.", "The least direct gap changes by −28 meV when squeezed and by +26 meV when stretched, so its dE/d ln V is 1.35 eV and its dE/dP is −111.5 meV per GPa.", "The remaining notes are on the crystal's structure and ground state.", "Its volume ends 7% smaller and its cell's b ends 6% shorter than in the measured structure from which it began. The calculation leaves out thermal and zero-point expansion."]}, "run_times": {"this_property": ["r²SCAN+rVV10 relaxation in a fixed cell, 11 runs (64 atoms, 72 k-points): from 60 s (1 step) to 4.4 min (10 steps) on 16 vCPUs (Intel Xeon), summing to 28 min.", "r²SCAN+rVV10 single point with band energies, 3 runs (64 atoms, 16 k-points, bands at 36 k-points): 18 to 31 s each on 16 vCPUs (Intel Xeon), summing to 76 s.", "Together these used 7.8 vCPU-hours."]}}